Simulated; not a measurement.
{"formula": "Sc3Ni4Ge4", "space_group": "Immm", "property": "magnetic ground state among collinear orders", "method": {"name": "r²SCAN", "program": "dft", "known_error": "On metals of V to Ni other than oxides and halides in our tests, it told rightly whether a magnet has a net moment or is an antiferromagnet in 82 of 96, made strong magnets' net moments 14% too large on average, and gave moments to 13 of 22 that have no magnetic order. Its competing phases and elements may have used any of our builds. Put on one zero, their energies agreed within 0.13 meV per atom in nine of ten, but about one magnetic run in fifty ended in another state."}, "notes": ["The moments are spins alone, and a site's is that within a sphere whose radius is about 0.4 of its atom's shortest bond.", "A label such as Ni1 counts that element's sites, in the structure's order.", "A crystal with this formula and space group has been made, but this one began from another, predicted structure, and needn't have the same arrangement of atoms.", "Plain r²SCAN's moments in the antiferromagnetic metals that we tested were about right where the measured ones are large, but 1 to 2 μB too high where those are about 2 μB or less. Plain r²SCAN also gives moments, small or large, to many metals that have no magnetic order."], "caution": "Some of these results are doubtful; see the notes after them.", "structure": {"cell": {"a": 3.404, "b": 4.027, "c": 24.452}, "sites": [["Sc", "2a", 0, 0, 0], ["Sc", "4j", 0.5, 0, 0.3541], ["Ni", "4i", 0, 0, 0.2561], ["Ni", "4j", 0.5, 0, 0.0954], ["Ge", "4i", 0, 0, 0.4486], ["Ge", "4j", 0.5, 0, 0.19]], "relaxed_in": "r²SCAN", "starting_structure": "a calculated one from the Alexandria database"}, "values": {"magnetic_order": "antiferromagnetic", "kind_of_order_is_decided_in_this_method": false, "net_moment_μB_per_formula_unit": 0.0, "site_moments_μB": {"Ni1": [0.22, -0.22]}, "list_of_orders": [{"order": "parallel spins", "energy_meV_per_magnetic_atom": 0}, {"order": "the ground state's order (spins opposed in all of the Ni1–Ni1 pairs at 11.93 Å)", "energy_meV_per_magnetic_atom": 0.4}, {"order": "no moments", "energy_meV_per_magnetic_atom": 6.0}]}, "ground_state": {"method": "r²SCAN", "program": "dft", "energy_above_hull_meV_per_atom": 82}, "notes_on_the_results": {"notes": ["By their coarse meshes of k-points, the list's energies can be several meV off.", "The crystal lies 82 meV per atom above another structure of this formula, one from the Materials Project in space group Immm too but with its atoms arranged differently.", "The magnetic order is undecided, since the lowest states are too close to rank with confidence. One of them has a net moment of 0.4 μB per formula unit, and the values are for another. Spins are parallel out to 11.29 Å, and opposed in all of the Ni1–Ni1 pairs at 11.93 Å and in none at 12.09 Å. The spins form alternating (001) layers, 12.2 Å apart. DFT often gives a metal weak moments that the real one lacks, so this one's may not be real.", "This is the lowest state found from 11 collinear starts. The list's distances and energies, per magnetic atom, are from rougher runs with fewer k-points, on the structure relaxed from parallel spins. With the full k-points, and relaxed only where that promised a gain, this state lies 0.4 meV per magnetic atom below parallel spins. Relaxing this order promised next to no gain, so its structure is the one to which the parallel start relaxed. The atoms that count as magnetic here are half of the Ni."]}}